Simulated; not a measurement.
{"material": "amorphous DyGaO₃ on GaN", "family": "amorphous insulators on GaN and silicon carbide", "design": {"channel": "GaN", "host": "Dy", "guest": "Ga", "share": 0.5, "nitrogen": 0}, "what": "one periodic stack of amorphous DyGaO₃ and GaN(0001), with two interfaces", "formula": "Dy23Ga143H18N120O78", "method": "Quenched from the melt with the learned potential PET-MAD, and partly relaxed in r²SCAN (our DFT code) with the channel's inner planes held. The barriers use this stack's line-up, HSE06 edges for the channel, and dielectric-dependent PBE0 edges for the vibrating glass. The channel is two mirrored halves, whose backs are capped with hydrogen and face each other across a gap.", "check_against_measurements": {"summary": "Barriers for holes were compared with 18 photoemission values from three groups, mostly of simple oxides on GaN. A change of insulator within one group's values was 0.63 eV off, against 1.03 eV for predicting no change, but among the metal oxides alone it was hardly better than predicting no change. Barriers for electrons failed the same check (1.6 eV off, no better than no change), and oxynitrides, the interface's own dipole and the other properties are unchecked.", "properties": {"barrier for holes": {"bar": "missed, with an error in a change of 0.63 eV, where 0.5 was allowed and predicting no change gives 1.03", "least_change_taken_as_resolved": "0.65 eV"}}, "failed": {"barrier for electrons": "an error in a change of 1.63 eV, against a bar of 0.50 and 1.60 for predicting no change"}}, "known_limit": "Against 12 measured cases on GaN and SiC, ten of this method's conduction edges were within about 0.8 eV, as often high as low. MgO's was about 3 eV too low, and that of an oxide of Al and Ti 1.5 eV too high. So a change in the barrier for electrons between insulators was no better than predicting none. Where our DFT code holds a lanthanide's 4f shell in the core, it uses pslibrary's PAW files with an added f projector. That projector was set by agreement with VASP, so a repeat in VASP isn't wholly independent.", "caveats": ["The learned potential treated Dy as Y. DFT has Dy with its 4f shell in the core, so the edges leave out any 4f levels.", "By our own rule, a cell is partly crystallised if its cations' strongest Bragg peak is over half a perfect crystal's. Glassy ones have 0.15 to 0.4 of it, and some lie between.", "The hybrid's gaps of these glasses can miss those of real films by about 2 eV either way. Silica's is 9.9 eV against a measured 8.9 (Afanas'ev and Stesmans, 2000), and MgO's barriers on GaN are 2.3 eV for holes and 0.1 for electrons, against a measured 1.2 and 2.8 (Supardan and colleagues, 2019)."], "against_photoemission": "This very pair wasn't compared. In the check's Ga₂O₃ on GaN, the insulator's conduction edge over the channel's valence edge is 0.38 eV below one group's measured value, and the barrier for holes is within 0.1 eV of one group's measured value. This design may miss by another amount.", "quench_ps": 13.8, "partly_crystallised": false, "strongest_bragg_peak_of_the_cations": 0.225, "barriers_ev": {"electrons": 0.818, "holes": 1.349}, "r2scan_gap_at_one_k_point_ev": 2.339, "largest_force_left_ev_angstrom": 0.048, "structure_from_learned_potential": {"lattice_angstrom": [[9.567, 5.524, 0.0], [-9.567, 5.524, 0.0], [0.0, 0.0, 46.745]], "sites_fractional": [["Ga", 0.003, 0.4996, 0.6012], ["Ga", 0.1643, 0.8277, 0.5991], ["Ga", 0.999, 0.0011, 0.5998], ["Ga", 0.1677, 0.3288, 0.5989], ["Ga", 0.3307, 0.6614, 0.5998], ["Ga", 0.3332, 0.1636, 0.6008], ["Ga", 0.5065, 0.502, 0.6029], ["Ga", 0.6651, 0.8325, 0.6021], ["Ga", 0.5003, 0.9989, 0.5981], ["Ga", 0.6695, 0.3365, 0.5994], ["Ga", 0.8337, 0.6657, 0.6014], ["Ga", 0.8328, 0.1643, 0.5991], ["N", 0.1665, 0.6626, 0.5856], ["N", 0.3318, 0.9977, 0.5862], ["N", 0.1678, 0.1641, 0.586], ["N", 0.337, 0.4955, 0.5871], ["N", 0.4982, 0.8297, 0.5868], ["N", 0.5006, 0.3332, 0.5874], ["N", 0.668, 0.6668, 0.5874], ["N", 0.8297, 0.9973, 0.5861], ["N", 0.6683, 0.1685, 0.5861], ["N", 0.8377, 0.5018, 0.5869], ["N", 0.9981, 0.8328, 0.587], ["N", 0.0009, 0.3319, 0.5868], ["Ga", 0.1666, 0.6658, 0.5444], ["Ga", 0.3328, 0.9999, 0.5446], ["Ga", 0.1668, 0.1661, 0.5445], ["Ga", 0.3346, 0.4994, 0.5451], ["Ga", 0.5002, 0.8324, 0.5449], ["Ga", 0.4997, 0.3337, 0.5453], ["Ga", 0.6667, 0.6666, 0.5455], ["Ga", 0.8323, 0.999, 0.5447], ["Ga", 0.6671, 0.1673, 0.5444], ["Ga", 0.8346, 0.5009, 0.545], ["Ga", 0.9993, 0.833, 0.545], ["Ga", 0.0002, 0.3336, 0.5448], ["N", 0.0, 0.5, 0.531], ["N", 0.1667, 0.8333, 0.531], ["N", 0.0, 0.0, 0.531], ["N", 0.1667, 0.3333, 0.531], ["N", 0.3333, 0.6667, 0.531], ["N", 0.3333, 0.1667, 0.531], ["N", 0.5, 0.5, 0.531], ["N", 0.6667, 0.8333, 0.531], ["N", 0.5, 0.0, 0.531], ["N", 0.6667, 0.3333, 0.531], ["N", 0.8333, 0.6667, 0.531], ["N", 0.8333, 0.1667, 0.531], ["Ga", 0.0, 0.5, 0.4891], ["Ga", 0.1667, 0.8333, 0.4891], ["Ga", 0.0, 0.0, 0.4891], ["Ga", 0.1667, 0.3333, 0.4891], ["Ga", 0.3333, 0.6667, 0.4891], ["Ga", 0.3333, 0.1667, 0.4891], ["Ga", 0.5, 0.5, 0.4891], ["Ga", 0.6667, 0.8333, 0.4891], ["Ga", 0.5, 0.0, 0.4891], ["Ga", 0.6667, 0.3333, 0.4891], ["Ga", 0.8333, 0.6667, 0.4891], ["Ga", 0.8333, 0.1667, 0.4891], ["N", 0.1667, 0.6667, 0.4754], ["N", 0.3333, 1.0, 0.4754], ["N", 0.1667, 0.1667, 0.4754], ["N", 0.3333, 0.5, 0.4754], ["N", 0.5, 0.8333, 0.4754], ["N", 0.5, 0.3333, 0.4754], ["N", 0.6667, 0.6667, 0.4754], ["N", 0.8333, 1.0, 0.4754], ["N", 0.6667, 0.1667, 0.4754], ["N", 0.8333, 0.5, 0.4754], ["N", 0.0, 0.8333, 0.4754], ["N", 1.0, 0.3333, 0.4754], ["Ga", 0.1667, 0.6667, 0.4335], ["Ga", 0.3333, 1.0, 0.4335], ["Ga", 0.1667, 0.1667, 0.4335], ["Ga", 0.3333, 0.5, 0.4335], ["Ga", 0.5, 0.8333, 0.4335], ["Ga", 0.5, 0.3333, 0.4335], ["Ga", 0.6667, 0.6667, 0.4335], ["Ga", 0.8333, 1.0, 0.4335], ["Ga", 0.6667, 0.1667, 0.4335], ["Ga", 0.8333, 0.5, 0.4335], ["Ga", 0.0, 0.8333, 0.4335], ["Ga", 1.0, 0.3333, 0.4335], ["N", 0.0, 0.5, 0.4199], ["N", 0.1667, 0.8333, 0.4199], ["N", 0.0, 0.0, 0.4199], ["N", 0.1667, 0.3333, 0.4199], ["N", 0.3333, 0.6667, 0.4199], ["N", 0.3333, 0.1667, 0.4199], ["N", 0.5, 0.5, 0.4199], ["N", 0.6667, 0.8333, 0.4199], ["N", 0.5, 0.0, 0.4199], ["N", 0.6667, 0.3333, 0.4199], ["N", 0.8333, 0.6667, 0.4199], ["N", 0.8333, 0.1667, 0.4199], ["Ga", 0.0, 0.5, 0.378], ["Ga", 0.1667, 0.8333, 0.378], ["Ga", 0.0, 0.0, 0.378], ["Ga", 0.1667, 0.3333, 0.378], ["Ga", 0.3333, 0.6667, 0.378], ["Ga", 0.3333, 0.1667, 0.378], ["Ga", 0.5, 0.5, 0.378], ["Ga", 0.6667, 0.8333, 0.378], ["Ga", 0.5, 0.0, 0.378], ["Ga", 0.6667, 0.3333, 0.378], ["Ga", 0.8333, 0.6667, 0.378], ["Ga", 0.8333, 0.1667, 0.378], ["N", 0.1667, 0.6667, 0.3643], ["N", 0.3333, 1.0, 0.3643], ["N", 0.1667, 0.1667, 0.3643], ["N", 0.3333, 0.5, 0.3643], ["N", 0.5, 0.8333, 0.3643], ["N", 0.5, 0.3333, 0.3643], ["N", 0.6667, 0.6667, 0.3643], ["N", 0.8333, 1.0, 0.3643], ["N", 0.6667, 0.1667, 0.3643], ["N", 0.8333, 0.5, 0.3643], ["N", 0.0, 0.8333, 0.3643], ["N", 1.0, 0.3333, 0.3643], ["H", 0.3333, 1.0, 0.3425], ["H", 0.1667, 0.1667, 0.3425], ["H", 0.3333, 0.5, 0.3425], ["H", 0.5, 0.8333, 0.3425], ["H", 0.6667, 0.6667, 0.3425], ["H", 0.6667, 0.1667, 0.3425], ["H", 0.8333, 0.5, 0.3425], ["H", 0.0, 0.8333, 0.3425], ["H", 1.0, 0.3333, 0.3425], ["Ga", 0.9977, 0.5021, 0.0008], ["Ga", 0.1671, 0.8323, 0.0028], ["Ga", 0.9984, 0.9975, 0.0005], ["Ga", 0.1691, 0.3352, 0.0009], ["Ga", 0.3307, 0.6691, 0.0015], ["Ga", 0.3366, 0.1678, 0.9995], ["Ga", 0.499, 0.5038, 0.0003], ["Ga", 0.6657, 0.8339, 0.9967], ["Ga", 0.5038, 0.0015, 0.0014], ["Ga", 0.6652, 0.3367, 0.9998], ["Ga", 0.8316, 0.6678, 0.0006], ["Ga", 0.8408, 0.1766, 0.9982], ["N", 0.164, 0.6658, 0.0153], ["N", 0.3351, 0.0015, 0.014], ["N", 0.1675, 0.166, 0.0133], ["N", 0.3337, 0.5027, 0.0144], ["N", 0.5015, 0.8328, 0.0138], ["N", 0.4987, 0.3362, 0.0138], ["N", 0.6658, 0.6702, 0.0131], ["N", 0.8322, 0.0033, 0.0119], ["N", 0.6715, 0.1724, 0.0131], ["N", 0.8311, 0.5012, 0.0142], ["N", 0.9994, 0.8327, 0.0147], ["N", 0.0035, 0.3378, 0.0137], ["Ga", 0.1663, 0.6661, 0.0564], ["Ga", 0.3339, 0.0007, 0.0558], ["Ga", 0.167, 0.1664, 0.0552], ["Ga", 0.3336, 0.5003, 0.0558], ["Ga", 0.5008, 0.8329, 0.0554], ["Ga", 0.5, 0.3338, 0.0554], ["Ga", 0.6665, 0.6677, 0.0551], ["Ga", 0.8325, 0.0003, 0.0545], ["Ga", 0.6682, 0.1682, 0.0551], ["Ga", 0.833, 0.5002, 0.0556], ["Ga", 0.9995, 0.833, 0.056], ["Ga", 0.0002, 0.3336, 0.0555], ["N", 0.0, 0.5, 0.0693], ["N", 0.1667, 0.8333, 0.0693], ["N", 0.0, 0.0, 0.0693], ["N", 0.1667, 0.3333, 0.0693], ["N", 0.3333, 0.6667, 0.0693], ["N", 0.3333, 0.1667, 0.0693], ["N", 0.5, 0.5, 0.0693], ["N", 0.6667, 0.8333, 0.0693], ["N", 0.5, 0.0, 0.0693], ["N", 0.6667, 0.3333, 0.0693], ["N", 0.8333, 0.6667, 0.0693], ["N", 0.8333, 0.1667, 0.0693], ["Ga", 0.0, 0.5, 0.1111], ["Ga", 0.1667, 0.8333, 0.1111], ["Ga", 0.0, 0.0, 0.1111], ["Ga", 0.1667, 0.3333, 0.1111], ["Ga", 0.3333, 0.6667, 0.1111], ["Ga", 0.3333, 0.1667, 0.1111], ["Ga", 0.5, 0.5, 0.1111], ["Ga", 0.6667, 0.8333, 0.1111], ["Ga", 0.5, 0.0, 0.1111], ["Ga", 0.6667, 0.3333, 0.1111], ["Ga", 0.8333, 0.6667, 0.1111], ["Ga", 0.8333, 0.1667, 0.1111], ["N", 0.1667, 0.6667, 0.1248], ["N", 0.3333, 1.0, 0.1248], ["N", 0.1667, 0.1667, 0.1248], ["N", 0.3333, 0.5, 0.1248], ["N", 0.5, 0.8333, 0.1248], ["N", 0.5, 0.3333, 0.1248], ["N", 0.6667, 0.6667, 0.1248], ["N", 0.8333, 1.0, 0.1248], ["N", 0.6667, 0.1667, 0.1248], ["N", 0.8333, 0.5, 0.1248], ["N", 0.0, 0.8333, 0.1248], ["N", 1.0, 0.3333, 0.1248], ["Ga", 0.1667, 0.6667, 0.1667], ["Ga", 0.3333, 1.0, 0.1667], ["Ga", 0.1667, 0.1667, 0.1667], ["Ga", 0.3333, 0.5, 0.1667], ["Ga", 0.5, 0.8333, 0.1667], ["Ga", 0.5, 0.3333, 0.1667], ["Ga", 0.6667, 0.6667, 0.1667], ["Ga", 0.8333, 1.0, 0.1667], ["Ga", 0.6667, 0.1667, 0.1667], ["Ga", 0.8333, 0.5, 0.1667], ["Ga", 0.0, 0.8333, 0.1667], ["Ga", 1.0, 0.3333, 0.1667], ["N", 0.0, 0.5, 0.1804], ["N", 0.1667, 0.8333, 0.1804], ["N", 0.0, 0.0, 0.1804], ["N", 0.1667, 0.3333, 0.1804], ["N", 0.3333, 0.6667, 0.1804], ["N", 0.3333, 0.1667, 0.1804], ["N", 0.5, 0.5, 0.1804], ["N", 0.6667, 0.8333, 0.1804], ["N", 0.5, 0.0, 0.1804], ["N", 0.6667, 0.3333, 0.1804], ["N", 0.8333, 0.6667, 0.1804], ["N", 0.8333, 0.1667, 0.1804], ["Ga", 0.0, 0.5, 0.2222], ["Ga", 0.1667, 0.8333, 0.2222], ["Ga", 0.0, 0.0, 0.2222], ["Ga", 0.1667, 0.3333, 0.2222], ["Ga", 0.3333, 0.6667, 0.2222], ["Ga", 0.3333, 0.1667, 0.2222], ["Ga", 0.5, 0.5, 0.2222], ["Ga", 0.6667, 0.8333, 0.2222], ["Ga", 0.5, 0.0, 0.2222], ["Ga", 0.6667, 0.3333, 0.2222], ["Ga", 0.8333, 0.6667, 0.2222], ["Ga", 0.8333, 0.1667, 0.2222], ["N", 0.1667, 0.6667, 0.2359], ["N", 0.3333, 1.0, 0.2359], ["N", 0.1667, 0.1667, 0.2359], ["N", 0.3333, 0.5, 0.2359], ["N", 0.5, 0.8333, 0.2359], ["N", 0.5, 0.3333, 0.2359], ["N", 0.6667, 0.6667, 0.2359], ["N", 0.8333, 1.0, 0.2359], ["N", 0.6667, 0.1667, 0.2359], ["N", 0.8333, 0.5, 0.2359], ["N", 0.0, 0.8333, 0.2359], ["N", 1.0, 0.3333, 0.2359], ["H", 0.3333, 1.0, 0.2578], ["H", 0.1667, 0.1667, 0.2578], ["H", 0.3333, 0.5, 0.2578], ["H", 0.5, 0.8333, 0.2578], ["H", 0.6667, 0.6667, 0.2578], ["H", 0.6667, 0.1667, 0.2578], ["H", 0.8333, 0.5, 0.2578], ["H", 0.0, 0.8333, 0.2578], ["H", 1.0, 0.3333, 0.2578], ["Dy", 0.1011, 0.0232, 0.7177], ["Ga", 0.0133, 0.8264, 0.9448], ["O", 0.3693, 0.827, 0.6886], ["O", 0.9047, 0.8726, 0.745], ["Dy", 0.8845, 0.5463, 0.7378], ["Dy", 0.4306, 0.127, 0.8384], ["O", 0.3977, 0.5439, 0.8185], ["O", 0.0107, 0.9803, 0.9615], ["O", 0.1604, 0.8106, 0.6377], ["O", 0.658, 0.824, 0.6413], ["Ga", 0.4962, 0.6942, 0.8435], ["O", 0.0089, 0.9989, 0.8082], ["O", 0.6659, 0.8385, 0.957], ["O", 0.7884, 0.1521, 0.7931], ["O", 0.0216, 0.504, 0.6411], ["O", 0.9797, 0.6752, 0.9193], ["Ga", 0.1597, 0.477, 0.6567], ["O", 0.9725, 0.9406, 0.8762], ["O", 0.4114, 0.5899, 0.9107], ["Ga", 0.6764, 0.4807, 0.6635], ["O", 0.2825, 0.5033, 0.6888], ["O", 0.9267, 0.4332, 0.7785], ["O", 0.8239, 0.1661, 0.6397], ["O", 0.1975, 0.9741, 0.7596], ["Dy", 0.6859, 0.0272, 0.9355], ["Ga", 0.9781, 0.1646, 0.6582], ["O", 0.9814, 0.0183, 0.6384], ["Ga", 0.7259, 0.8362, 0.7335], ["Ga", 0.283, 0.6312, 0.8907], ["Ga", 0.0143, 0.1278, 0.874], ["Dy", 0.6025, 0.5951, 0.7927], ["O", 0.6028, 0.6426, 0.8655], ["O", 0.3678, 0.8163, 0.7669], ["Dy", 0.747, 0.4392, 0.8761], ["O", 0.2427, 0.9244, 0.8428], ["Dy", 0.3549, 0.9833, 0.9337], ["O", 0.0103, 0.3225, 0.6839], ["Dy", 0.3216, 0.9731, 0.662], ["O", 0.8384, 0.679, 0.9609], ["O", 0.1657, 0.8163, 0.9628], ["O", 0.2211, 0.2426, 0.7067], ["O", 0.9201, 0.0494, 0.6921], ["O", 0.6241, 0.8263, 0.8192], ["Ga", 0.1517, 0.176, 0.8163], ["Ga", 0.6672, 0.1742, 0.6522], ["O", 0.6603, 0.3695, 0.9609], ["O", 0.2484, 0.7645, 0.9082], ["O", 0.6647, 0.7626, 0.6985], ["O", 0.0548, 0.8694, 0.6864], ["Dy", 0.0094, 0.6608, 0.6703], ["O", 0.5295, 0.3302, 0.8591], ["O", 0.1437, 0.4955, 0.9208], ["O", 0.3251, 0.1567, 0.6402], ["O", 0.4735, 0.0749, 0.7943], ["O", 0.3186, 0.6259, 0.6384], ["Dy", 0.8387, 0.8409, 0.667], ["Dy", 0.4785, 0.7258, 0.6721], ["O", 0.5313, 0.3501, 0.6882], ["Dy", 0.3466, 0.3263, 0.6671], ["O", 0.9023, 0.6407, 0.8573], ["O", 0.2964, 0.65, 0.9627], ["O", 0.4812, 0.5069, 0.9599], ["Dy", 0.8193, 0.1727, 0.7135], ["Dy", 0.6377, 0.6997, 0.9189], ["Ga", 0.5064, 0.3651, 0.9412], ["O", 0.1061, 0.3183, 0.8065], ["O", 0.3635, 0.3084, 0.9138], ["Dy", 0.5866, 0.9172, 0.7801], ["O", 0.7645, 0.3174, 0.7338], ["Ga", 0.5177, 0.2083, 0.7103], ["O", 0.5968, 0.0641, 0.8462], ["Dy", 0.8186, 0.8607, 0.8421], ["Dy", 0.9078, 0.5643, 0.8126], ["O", 0.5269, 0.5004, 0.6433], ["Dy", 0.3942, 0.4109, 0.8731], ["Ga", 0.8219, 0.5116, 0.9394], ["O", 0.6858, 0.3419, 0.6396], ["O", 0.5288, 0.0422, 0.9052], ["Ga", 0.9683, 0.336, 0.9285], ["O", 0.6273, 0.1456, 0.6904], ["O", 0.5149, 0.0003, 0.9628], ["O", 0.8361, 0.3754, 0.9125], ["O", 0.2345, 0.4887, 0.8644], ["O", 0.1539, 0.315, 0.6399], ["O", 0.006, 0.1995, 0.9093], ["O", 0.3333, 0.0507, 0.7066], ["Dy", 0.6799, 0.2777, 0.776], ["O", 0.0247, 0.2759, 0.7428], ["O", 0.3593, 0.1753, 0.9597], ["Ga", 0.147, 0.3557, 0.7119], ["O", 0.8067, 0.5615, 0.6937], ["O", 0.0265, 0.7275, 0.7793], ["O", 0.1559, 0.9646, 0.9175], ["O", 0.8166, 0.7316, 0.8067], ["O", 0.0787, 0.6406, 0.7155], ["O", 0.4117, 0.7733, 0.8639], ["Ga", 0.3106, 0.5072, 0.9445], ["Ga", 0.3565, 0.1266, 0.772], ["O", 0.4969, 0.243, 0.7484], ["O", 0.8625, 0.2015, 0.9582], ["Ga", 0.7797, 0.1764, 0.8333], ["O", 0.8731, 0.0961, 0.8491], ["O", 0.6035, 0.7306, 0.7622], ["O", 0.6628, 0.5033, 0.9155], ["O", 0.7141, 0.4854, 0.7812], ["O", 0.1893, 0.2131, 0.8555], ["O", 0.1439, 0.6148, 0.819], ["Ga", 0.5571, 0.9452, 0.8767], ["Dy", 0.2697, 0.8301, 0.727], ["O", 0.7071, 0.9925, 0.7409], ["Ga", 0.965, 0.8579, 0.7811], ["Ga", 0.9724, 0.297, 0.7789], ["Dy", 0.1596, 0.158, 0.934], ["O", 0.3243, 0.2079, 0.8038], ["O", 0.9793, 0.5075, 0.9612], ["Ga", 0.2072, 0.4939, 0.8253], ["Ga", 0.1383, 0.6497, 0.9403], ["Dy", 0.2347, 0.8221, 0.8002], ["O", 0.7981, 0.3511, 0.8361], ["Dy", 0.0858, 0.8194, 0.8786], ["O", 0.8281, 0.6539, 0.6415], ["O", 0.1837, 0.3366, 0.9613], ["O", 0.5124, 0.0204, 0.6374], ["O", 0.6739, 0.8982, 0.8969]]}, "structure_after_r2scan": {"lattice_angstrom": [[9.567, 5.524, 0.0], [-9.567, 5.524, 0.0], [0.0, 0.0, 46.745]], "sites_fractional": [["Ga", 0.0032, 0.5, 0.6011], ["Ga", 0.1659, 0.8296, 0.5999], ["Ga", 0.9989, 0.9995, 0.6001], ["Ga", 0.1678, 0.3284, 0.599], ["Ga", 0.3307, 0.6607, 0.5998], ["Ga", 0.3331, 0.1639, 0.6013], ["Ga", 0.5067, 0.5015, 0.6027], ["Ga", 0.6641, 0.8317, 0.6018], ["Ga", 0.499, 0.9983, 0.5985], ["Ga", 0.6698, 0.3361, 0.5994], ["Ga", 0.835, 0.6663, 0.601], ["Ga", 0.8333, 0.1641, 0.5989], ["N", 0.1669, 0.6637, 0.5858], ["N", 0.3322, 0.9988, 0.5863], ["N", 0.1671, 0.1632, 0.5863], ["N", 0.3371, 0.495, 0.587], ["N", 0.4978, 0.8297, 0.5868], ["N", 0.5008, 0.3327, 0.5874], ["N", 0.6682, 0.6666, 0.5873], ["N", 0.83, 0.9969, 0.5862], ["N", 0.6683, 0.1679, 0.5862], ["N", 0.8378, 0.5015, 0.5868], ["N", 0.9994, 0.833, 0.5869], ["N", 0.0016, 0.3323, 0.5868], ["Ga", 0.1667, 0.6664, 0.5446], ["Ga", 0.3327, 0.0, 0.5448], ["Ga", 0.1668, 0.1659, 0.5447], ["Ga", 0.3346, 0.4993, 0.5451], ["Ga", 0.5, 0.8325, 0.5449], ["Ga", 0.4996, 0.3336, 0.5453], ["Ga", 0.6667, 0.6666, 0.5454], ["Ga", 0.8325, 0.9989, 0.5448], ["Ga", 0.667, 0.1672, 0.5444], ["Ga", 0.8346, 0.5009, 0.545], ["Ga", 0.9997, 0.8332, 0.5451], ["Ga", 0.0003, 0.3338, 0.5448], ["N", 0.0, 0.5, 0.531], ["N", 0.1667, 0.8333, 0.531], ["N", 0.0, 0.0, 0.531], ["N", 0.1667, 0.3333, 0.531], ["N", 0.3333, 0.6667, 0.531], ["N", 0.3333, 0.1667, 0.531], ["N", 0.5, 0.5, 0.531], ["N", 0.6667, 0.8333, 0.531], ["N", 0.5, 0.0, 0.531], ["N", 0.6667, 0.3333, 0.531], ["N", 0.8333, 0.6667, 0.531], ["N", 0.8333, 0.1667, 0.531], ["Ga", 0.0, 0.5, 0.4891], ["Ga", 0.1667, 0.8333, 0.4891], ["Ga", 0.0, 0.0, 0.4891], ["Ga", 0.1667, 0.3333, 0.4891], ["Ga", 0.3333, 0.6667, 0.4891], ["Ga", 0.3333, 0.1667, 0.4891], ["Ga", 0.5, 0.5, 0.4891], ["Ga", 0.6667, 0.8333, 0.4891], ["Ga", 0.5, 0.0, 0.4891], ["Ga", 0.6667, 0.3333, 0.4891], ["Ga", 0.8333, 0.6667, 0.4891], ["Ga", 0.8333, 0.1667, 0.4891], ["N", 0.1667, 0.6667, 0.4754], ["N", 0.3333, 1.0, 0.4754], ["N", 0.1667, 0.1667, 0.4754], ["N", 0.3333, 0.5, 0.4754], ["N", 0.5, 0.8333, 0.4754], ["N", 0.5, 0.3333, 0.4754], ["N", 0.6667, 0.6667, 0.4754], ["N", 0.8333, 1.0, 0.4754], ["N", 0.6667, 0.1667, 0.4754], ["N", 0.8333, 0.5, 0.4754], ["N", 0.0, 0.8333, 0.4754], ["N", 1.0, 0.3333, 0.4754], ["Ga", 0.1667, 0.6667, 0.4335], ["Ga", 0.3333, 1.0, 0.4335], ["Ga", 0.1667, 0.1667, 0.4335], ["Ga", 0.3333, 0.5, 0.4335], ["Ga", 0.5, 0.8333, 0.4335], ["Ga", 0.5, 0.3333, 0.4335], ["Ga", 0.6667, 0.6667, 0.4335], ["Ga", 0.8333, 1.0, 0.4335], ["Ga", 0.6667, 0.1667, 0.4335], ["Ga", 0.8333, 0.5, 0.4335], ["Ga", 0.0, 0.8333, 0.4335], ["Ga", 1.0, 0.3333, 0.4335], ["N", 0.0, 0.5, 0.4199], ["N", 0.1667, 0.8333, 0.4199], ["N", 0.0, 0.0, 0.4199], ["N", 0.1667, 0.3333, 0.4199], ["N", 0.3333, 0.6667, 0.4199], ["N", 0.3333, 0.1667, 0.4199], ["N", 0.5, 0.5, 0.4199], ["N", 0.6667, 0.8333, 0.4199], ["N", 0.5, 0.0, 0.4199], ["N", 0.6667, 0.3333, 0.4199], ["N", 0.8333, 0.6667, 0.4199], ["N", 0.8333, 0.1667, 0.4199], ["Ga", 0.0, 0.5, 0.378], ["Ga", 0.1667, 0.8333, 0.378], ["Ga", 0.0, 0.0, 0.378], ["Ga", 0.1667, 0.3333, 0.378], ["Ga", 0.3333, 0.6667, 0.378], ["Ga", 0.3333, 0.1667, 0.378], ["Ga", 0.5, 0.5, 0.378], ["Ga", 0.6667, 0.8333, 0.378], ["Ga", 0.5, 0.0, 0.378], ["Ga", 0.6667, 0.3333, 0.378], ["Ga", 0.8333, 0.6667, 0.378], ["Ga", 0.8333, 0.1667, 0.378], ["N", 0.1667, 0.6667, 0.3643], ["N", 0.3333, 1.0, 0.3643], ["N", 0.1667, 0.1667, 0.3643], ["N", 0.3333, 0.5, 0.3643], ["N", 0.5, 0.8333, 0.3643], ["N", 0.5, 0.3333, 0.3643], ["N", 0.6667, 0.6667, 0.3643], ["N", 0.8333, 1.0, 0.3643], ["N", 0.6667, 0.1667, 0.3643], ["N", 0.8333, 0.5, 0.3643], ["N", 0.0, 0.8333, 0.3643], ["N", 1.0, 0.3333, 0.3643], ["H", 0.3333, 1.0, 0.3425], ["H", 0.1667, 0.1667, 0.3425], ["H", 0.3333, 0.5, 0.3425], ["H", 0.5, 0.8333, 0.3425], ["H", 0.6667, 0.6667, 0.3425], ["H", 0.6667, 0.1667, 0.3425], ["H", 0.8333, 0.5, 0.3425], ["H", 0.0, 0.8333, 0.3425], ["H", 1.0, 0.3333, 0.3425], ["Ga", 0.9968, 0.5018, 0.0005], ["Ga", 0.1665, 0.8322, 0.0026], ["Ga", 0.9981, 0.9976, 0.0005], ["Ga", 0.1685, 0.3352, 0.0008], ["Ga", 0.33, 0.6689, 0.0012], ["Ga", 0.3359, 0.168, 0.9992], ["Ga", 0.4984, 0.504, 0.9999], ["Ga", 0.6653, 0.8342, 0.9965], ["Ga", 0.503, 0.0013, 0.0011], ["Ga", 0.6645, 0.3371, 0.9995], ["Ga", 0.8313, 0.668, 0.0002], ["Ga", 0.8397, 0.1764, 0.9981], ["N", 0.1633, 0.6655, 0.0151], ["N", 0.3345, 0.0015, 0.0138], ["N", 0.1671, 0.1662, 0.0132], ["N", 0.3333, 0.5028, 0.0142], ["N", 0.5009, 0.8327, 0.0135], ["N", 0.4982, 0.3365, 0.0135], ["N", 0.6655, 0.6702, 0.0128], ["N", 0.8317, 0.0033, 0.0118], ["N", 0.6706, 0.1726, 0.0129], ["N", 0.8307, 0.5014, 0.014], ["N", 0.999, 0.8326, 0.0145], ["N", 0.0028, 0.3377, 0.0136], ["Ga", 0.1661, 0.666, 0.0562], ["Ga", 0.3338, 0.0007, 0.0556], ["Ga", 0.167, 0.1665, 0.0552], ["Ga", 0.3336, 0.5004, 0.0557], ["Ga", 0.5008, 0.833, 0.0552], ["Ga", 0.4998, 0.3339, 0.0553], ["Ga", 0.6664, 0.6677, 0.0549], ["Ga", 0.8323, 0.0002, 0.0544], ["Ga", 0.668, 0.1681, 0.055], ["Ga", 0.8328, 0.5002, 0.0555], ["Ga", 0.9995, 0.833, 0.0559], ["Ga", 0.0001, 0.3337, 0.0554], ["N", 0.0, 0.5, 0.0693], ["N", 0.1667, 0.8333, 0.0693], ["N", 0.0, 0.0, 0.0693], ["N", 0.1667, 0.3333, 0.0693], ["N", 0.3333, 0.6667, 0.0693], ["N", 0.3333, 0.1667, 0.0693], ["N", 0.5, 0.5, 0.0693], ["N", 0.6667, 0.8333, 0.0693], ["N", 0.5, 0.0, 0.0693], ["N", 0.6667, 0.3333, 0.0693], ["N", 0.8333, 0.6667, 0.0693], ["N", 0.8333, 0.1667, 0.0693], ["Ga", 0.0, 0.5, 0.1111], ["Ga", 0.1667, 0.8333, 0.1111], ["Ga", 0.0, 0.0, 0.1111], ["Ga", 0.1667, 0.3333, 0.1111], ["Ga", 0.3333, 0.6667, 0.1111], ["Ga", 0.3333, 0.1667, 0.1111], ["Ga", 0.5, 0.5, 0.1111], ["Ga", 0.6667, 0.8333, 0.1111], ["Ga", 0.5, 0.0, 0.1111], ["Ga", 0.6667, 0.3333, 0.1111], ["Ga", 0.8333, 0.6667, 0.1111], ["Ga", 0.8333, 0.1667, 0.1111], ["N", 0.1667, 0.6667, 0.1248], ["N", 0.3333, 1.0, 0.1248], ["N", 0.1667, 0.1667, 0.1248], ["N", 0.3333, 0.5, 0.1248], ["N", 0.5, 0.8333, 0.1248], ["N", 0.5, 0.3333, 0.1248], ["N", 0.6667, 0.6667, 0.1248], ["N", 0.8333, 1.0, 0.1248], ["N", 0.6667, 0.1667, 0.1248], ["N", 0.8333, 0.5, 0.1248], ["N", 0.0, 0.8333, 0.1248], ["N", 1.0, 0.3333, 0.1248], ["Ga", 0.1667, 0.6667, 0.1667], ["Ga", 0.3333, 1.0, 0.1667], ["Ga", 0.1667, 0.1667, 0.1667], ["Ga", 0.3333, 0.5, 0.1667], ["Ga", 0.5, 0.8333, 0.1667], ["Ga", 0.5, 0.3333, 0.1667], ["Ga", 0.6667, 0.6667, 0.1667], ["Ga", 0.8333, 1.0, 0.1667], ["Ga", 0.6667, 0.1667, 0.1667], ["Ga", 0.8333, 0.5, 0.1667], ["Ga", 0.0, 0.8333, 0.1667], ["Ga", 1.0, 0.3333, 0.1667], ["N", 0.0, 0.5, 0.1804], ["N", 0.1667, 0.8333, 0.1804], ["N", 0.0, 0.0, 0.1804], ["N", 0.1667, 0.3333, 0.1804], ["N", 0.3333, 0.6667, 0.1804], ["N", 0.3333, 0.1667, 0.1804], ["N", 0.5, 0.5, 0.1804], ["N", 0.6667, 0.8333, 0.1804], ["N", 0.5, 0.0, 0.1804], ["N", 0.6667, 0.3333, 0.1804], ["N", 0.8333, 0.6667, 0.1804], ["N", 0.8333, 0.1667, 0.1804], ["Ga", 0.0, 0.5, 0.2222], ["Ga", 0.1667, 0.8333, 0.2222], ["Ga", 0.0, 0.0, 0.2222], ["Ga", 0.1667, 0.3333, 0.2222], ["Ga", 0.3333, 0.6667, 0.2222], ["Ga", 0.3333, 0.1667, 0.2222], ["Ga", 0.5, 0.5, 0.2222], ["Ga", 0.6667, 0.8333, 0.2222], ["Ga", 0.5, 0.0, 0.2222], ["Ga", 0.6667, 0.3333, 0.2222], ["Ga", 0.8333, 0.6667, 0.2222], ["Ga", 0.8333, 0.1667, 0.2222], ["N", 0.1667, 0.6667, 0.2359], ["N", 0.3333, 1.0, 0.2359], ["N", 0.1667, 0.1667, 0.2359], ["N", 0.3333, 0.5, 0.2359], ["N", 0.5, 0.8333, 0.2359], ["N", 0.5, 0.3333, 0.2359], ["N", 0.6667, 0.6667, 0.2359], ["N", 0.8333, 1.0, 0.2359], ["N", 0.6667, 0.1667, 0.2359], ["N", 0.8333, 0.5, 0.2359], ["N", 0.0, 0.8333, 0.2359], ["N", 1.0, 0.3333, 0.2359], ["H", 0.3333, 1.0, 0.2578], ["H", 0.1667, 0.1667, 0.2578], ["H", 0.3333, 0.5, 0.2578], ["H", 0.5, 0.8333, 0.2578], ["H", 0.6667, 0.6667, 0.2578], ["H", 0.6667, 0.1667, 0.2578], ["H", 0.8333, 0.5, 0.2578], ["H", 0.0, 0.8333, 0.2578], ["H", 1.0, 0.3333, 0.2578], ["Dy", 0.0995, 0.0277, 0.7184], ["Ga", 0.012, 0.8258, 0.9445], ["O", 0.3552, 0.8204, 0.6891], ["O", 0.9012, 0.8704, 0.7439], ["Dy", 0.8764, 0.5459, 0.7373], ["Dy", 0.4234, 0.1253, 0.8388], ["O", 0.3959, 0.547, 0.8179], ["O", 0.0118, 0.9804, 0.9616], ["O", 0.1632, 0.8202, 0.6385], ["O", 0.6518, 0.8197, 0.6411], ["Ga", 0.4961, 0.6957, 0.8434], ["O", 0.0035, 0.0049, 0.8071], ["O", 0.6638, 0.8384, 0.9566], ["O", 0.7821, 0.1531, 0.7925], ["O", 0.0232, 0.5062, 0.6409], ["O", 0.9777, 0.6735, 0.9188], ["Ga", 0.1572, 0.4727, 0.6565], ["O", 0.9681, 0.9412, 0.8756], ["O", 0.4082, 0.5881, 0.9102], ["Ga", 0.6783, 0.4805, 0.6632], ["O", 0.2806, 0.5041, 0.6887], ["O", 0.9159, 0.4306, 0.7762], ["O", 0.8247, 0.1627, 0.6394], ["O", 0.1839, 0.9851, 0.7608], ["Dy", 0.6816, 0.0257, 0.9353], ["Ga", 0.9775, 0.1593, 0.6584], ["O", 0.9776, 0.0096, 0.639], ["Ga", 0.7232, 0.8372, 0.7334], ["Ga", 0.2803, 0.6311, 0.8903], ["Ga", 0.0068, 0.1277, 0.8744], ["Dy", 0.6032, 0.6034, 0.7928], ["O", 0.5984, 0.6392, 0.865], ["O", 0.3635, 0.824, 0.7656], ["Dy", 0.7429, 0.4404, 0.8752], ["O", 0.2348, 0.9222, 0.8426], ["Dy", 0.3511, 0.9831, 0.9335], ["O", 0.0077, 0.3177, 0.6836], ["Dy", 0.3249, 0.9815, 0.6647], ["O", 0.8379, 0.6785, 0.9606], ["O", 0.1639, 0.8149, 0.9625], ["O", 0.2185, 0.2453, 0.7067], ["O", 0.9172, 0.0419, 0.6921], ["O", 0.6221, 0.8237, 0.8179], ["Ga", 0.1467, 0.1796, 0.817], ["Ga", 0.6681, 0.172, 0.6519], ["O", 0.6583, 0.3698, 0.9605], ["O", 0.2472, 0.7643, 0.9081], ["O", 0.6557, 0.7633, 0.6986], ["O", 0.0975, 0.873, 0.6917], ["Dy", 0.0158, 0.6647, 0.6704], ["O", 0.5248, 0.3295, 0.8592], ["O", 0.1405, 0.4935, 0.9204], ["O", 0.3263, 0.161, 0.6408], ["O", 0.4647, 0.0754, 0.7946], ["O", 0.317, 0.6225, 0.6382], ["Dy", 0.8213, 0.8307, 0.6664], ["Dy", 0.4681, 0.7261, 0.673], ["O", 0.5377, 0.3507, 0.6884], ["Dy", 0.3522, 0.3295, 0.6682], ["O", 0.8995, 0.6406, 0.8564], ["O", 0.2944, 0.6483, 0.9623], ["O", 0.479, 0.5065, 0.9595], ["Dy", 0.8171, 0.1724, 0.7134], ["Dy", 0.6336, 0.6985, 0.9185], ["Ga", 0.5037, 0.3643, 0.9408], ["O", 0.103, 0.3218, 0.8058], ["O", 0.3599, 0.3072, 0.9135], ["Dy", 0.5811, 0.9189, 0.7792], ["O", 0.7356, 0.3096, 0.7326], ["Ga", 0.5371, 0.2216, 0.7136], ["O", 0.5909, 0.0629, 0.8456], ["Dy", 0.8217, 0.8686, 0.84], ["Dy", 0.9066, 0.5696, 0.8115], ["O", 0.5293, 0.499, 0.643], ["Dy", 0.3909, 0.4113, 0.8729], ["Ga", 0.8192, 0.5112, 0.9387], ["O", 0.6885, 0.3415, 0.6395], ["O", 0.5241, 0.0426, 0.9048], ["Ga", 0.9634, 0.3361, 0.9287], ["O", 0.6313, 0.1427, 0.6896], ["O", 0.5108, 0.9981, 0.9624], ["O", 0.8327, 0.3753, 0.9117], ["O", 0.2297, 0.4902, 0.8638], ["O", 0.1535, 0.3118, 0.6399], ["O", 0.9984, 0.1967, 0.9097], ["O", 0.3519, 0.0625, 0.7096], ["Dy", 0.6718, 0.2826, 0.7777], ["O", 0.0192, 0.2789, 0.7424], ["O", 0.3561, 0.1739, 0.9593], ["Ga", 0.1448, 0.3588, 0.712], ["O", 0.8086, 0.576, 0.6929], ["O", 0.0301, 0.7307, 0.7773], ["O", 0.1514, 0.9632, 0.9171], ["O", 0.8225, 0.738, 0.8054], ["O", 0.0684, 0.6228, 0.7152], ["O", 0.4091, 0.7733, 0.8632], ["Ga", 0.3072, 0.505, 0.9441], ["Ga", 0.3499, 0.1326, 0.7728], ["O", 0.4913, 0.2574, 0.751], ["O", 0.8571, 0.2002, 0.9581], ["Ga", 0.773, 0.1771, 0.8327], ["O", 0.8698, 0.1, 0.8485], ["O", 0.5977, 0.733, 0.7616], ["O", 0.6594, 0.5027, 0.9149], ["O", 0.7151, 0.4939, 0.7807], ["O", 0.1826, 0.2161, 0.8561], ["O", 0.1394, 0.6135, 0.8171], ["Ga", 0.5524, 0.9452, 0.8765], ["Dy", 0.2506, 0.8284, 0.7264], ["O", 0.7069, 0.9947, 0.7408], ["Ga", 0.9735, 0.8667, 0.7798], ["Ga", 0.9665, 0.2981, 0.7789], ["Dy", 0.1557, 0.1573, 0.9336], ["O", 0.3189, 0.2089, 0.8056], ["O", 0.977, 0.5049, 0.9608], ["Ga", 0.2061, 0.4964, 0.8248], ["Ga", 0.1367, 0.6485, 0.9401], ["Dy", 0.2334, 0.8232, 0.8], ["O", 0.7877, 0.3512, 0.8338], ["Dy", 0.0798, 0.8186, 0.8783], ["O", 0.833, 0.6576, 0.6411], ["O", 0.1813, 0.3349, 0.9612], ["O", 0.5098, 0.0192, 0.6376], ["O", 0.6676, 0.8964, 0.8967]]}, "definitions": "The barrier for holes is the channel's valence edge less the insulator's, and that for electrons is the insulator's conduction edge less the channel's. By our own rule, the glass's valence edge passes over one filled level for every 20 anions, which in oxides usually puts it 0.2 to 0.7 eV under the highest, and with nitrogen can put it further. Its conduction edge passes over up to as many empty levels that are spread over fewer than ten atoms.", "run_times": ["r²SCAN and HSE06 on the channel's crystal in our DFT code (4 atoms): 11 s on 16 vCPUs (Intel Xeon).", "melt, quench and vibrations of the glass with PET-MAD, 6 runs (110 atoms): 1,610 to 2,680 s each on 4 vCPUs (AMD EPYC).", "r²SCAN relaxation of the glass in our DFT code, 6 runs (110 atoms): 219 to 532 s each on 16 vCPUs (Intel Xeon).", "levels of the glass in our DFT code, once with HSE06 and twice with dielectric-dependent PBE0, 6 runs (110 atoms): 431 to 652 s each on 16 vCPUs (Intel Xeon).", "melt and quench of the insulator on the channel with PET-MAD, 10 runs (292 atoms): 1,109 to 2,661 s each on 16 vCPUs (AMD EPYC).", "r²SCAN relaxation of the stack in our DFT code, 10 runs (382 atoms): 568 to 972 s each on 16 vCPUs (Intel Xeon)."]}